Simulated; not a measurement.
{"material": "amorphous Y₂O₃", "nominal_atomic_percent": {"O": 60.0, "Y": 40.0}, "how_its_cells_were_made": "The learned potential PET-MAD-S 1.6 cooled 6 melts of about 100 atoms (starting temperature 3400 to 4200 K) at 85 to 820 K/ps, with its pressure corrected to DFT's, to 45% of their starting temperature, and then to 300 K in a few ps. VASP, in r²SCAN+rVV10 without spin, then relaxed each glass's atoms and volume at 0 K. Springs kept the hot anions from pairing. So fast a quench leaves more disorder than a real glass has, and the composition may really crystallise or unmix.", "remarks": ["Some of these results are doubtful; see the notes after them."], "cell": "Number 3 of 5. One cell's values scatter about the glass's.", "atoms_in_the_cell": {"O": 60, "Y": 40}, "structure": {"method": "A learned potential's quench, last relaxed in r²SCAN+rVV10 by our DFT code.", "cubic_cell_side_angstrom": 11.437, "positions_angstrom": {"O": [[0.06, 6.17, 7.26], [0.57, 4.85, 4.73], [3.14, 3.63, 7.22], [9.39, 7.64, 2.59], [11.42, 8.99, 6.02], [5.22, 3.07, 1.87], [9.47, 10.68, 8.09], [4.95, 9.23, 11.04], [3.51, 9.59, 8.16], [1.52, 8.07, 0.48], [9.24, 11.21, 3.57], [6.74, 10.05, 2.28], [3.62, 5.71, 3.78], [10.66, 3.7, 2.55], [1.42, 2.18, 0.59], [6.03, 6.62, 5.54], [6.95, 6.52, 2.38], [1.17, 10.02, 3.08], [0.58, 0.3, 6.22], [2.67, 6.63, 9.81], [2.58, 8.89, 5.67], [10.93, 6.04, 0.97], [5.58, 7.21, 8.49], [5.48, 4.07, 10.48], [2.64, 3.61, 9.85], [3.92, 8.5, 2.51], [4.39, 5.94, 1.0], [3.26, 1.05, 8.04], [3.13, 3.0, 4.55], [3.69, 0.34, 2.38], [8.39, 8.96, 5.44], [6.77, 0.81, 11.29], [0.47, 0.23, 9.03], [8.33, 10.21, 10.63], [6.24, 1.58, 7.91], [5.3, 9.67, 5.31], [0.34, 3.08, 7.45], [6.77, 7.14, 11.14], [0.79, 7.27, 3.34], [2.98, 6.34, 6.74], [9.2, 1.96, 9.29], [6.42, 0.94, 5.16], [10.1, 8.16, 11.14], [3.57, 0.44, 5.3], [8.29, 1.85, 1.86], [5.77, 4.28, 7.37], [8.43, 7.42, 8.44], [8.59, 4.44, 11.38], [5.91, 3.66, 4.59], [6.46, 10.25, 8.21], [1.86, 4.61, 1.59], [11.34, 4.81, 9.89], [8.54, 4.38, 7.47], [10.78, 10.78, 0.88], [4.17, 1.67, 10.78], [0.4, 1.34, 3.49], [9.36, 2.35, 5.7], [0.66, 8.87, 9.13], [9.18, 5.77, 4.91], [2.51, 10.93, 11.22]], "Y": [[0.01, 3.96, 0.52], [7.62, 0.36, 9.21], [4.69, 11.37, 0.44], [10.55, 10.19, 10.15], [3.4, 10.01, 3.99], [8.68, 6.62, 0.66], [9.66, 1.99, 3.52], [11.24, 8.62, 1.72], [1.49, 10.05, 7.41], [8.39, 11.18, 1.24], [4.62, 2.89, 8.75], [9.36, 4.06, 9.41], [3.52, 3.56, 0.4], [7.22, 10.51, 4.46], [4.42, 8.07, 6.7], [10.45, 4.49, 6.27], [6.95, 2.88, 0.45], [10.64, 5.81, 3.2], [7.15, 2.81, 6.27], [1.36, 0.23, 1.63], [5.72, 8.21, 1.44], [10.53, 1.23, 7.59], [4.21, 4.78, 5.75], [2.2, 1.9, 6.3], [0.35, 6.97, 10.36], [9.62, 8.69, 7.17], [2.6, 6.76, 2.1], [2.09, 1.33, 9.96], [6.96, 8.66, 9.58], [5.42, 5.06, 2.88], [7.06, 6.03, 7.35], [1.4, 3.4, 3.35], [7.84, 7.24, 4.25], [1.76, 4.94, 8.29], [4.95, 11.31, 7.02], [2.87, 8.94, 10.23], [11.19, 10.68, 4.52], [4.87, 6.13, 10.29], [4.77, 1.78, 3.85], [1.26, 7.1, 5.57]]}}, "density": {"method": "The volume that VASP's r²SCAN+rVV10 gave after the learned potential's quench.", "known_error": "It was 4% from the measured density (root mean square) in 45 oxide glasses and dense films.", "g_per_cm3": 5.01}, "thermal_conductivity": {"method": "Calculated by the harmonic theory of Allen and Feldman, in r²SCAN+rVV10 without spin, by our plane-wave PAW DFT code. That relaxed the cell's atoms again at its volume, to 0.003 eV/Å, and found its force constants by perturbation theory, at 500 eV and Γ. They were interpolated to 4×4×4 wavevectors, with the long-ranged forces of the Born charges. A mode's diffusivity sums its couplings to the others by the heat flux, and we gave that sum's delta function a Gaussian's standard deviation of 0.99 meV, which is four spacings of the lower half of the modes. The modes have Bose–Einstein statistics, and the structure is frozen at every temperature. Anharmonicity, the long free paths of sound waves, any electrons' heat and a film's interfaces are left out.", "known_error": "It usually reads low, and it failed its check on films. For about 55 bulk oxide glasses at room temperature, it gave a median 0.8 of the measured value, and 0.65 to 1.1 for eight in ten. About a quarter of those were measured as diffusivities, which we multiplied by our own heat capacities. For 19 oxide and nitride films the median was 0.8 too, but that range was 0.5 to 1.6, and it predicted the changes between one laboratory's films no better than assuming none. In–Zn and In–Ga–Zn oxides read 0.45 to 0.75, and no oxide of Hf or Zr could be checked. Other temperatures are nearly unchecked, and the cold values can be much lower still, as Si₃N₄'s was at 100 K.", "at_300_k_w_per_m_k": 0.912, "along_x_y_and_z_at_300_k_w_per_m_k": [0.885, 0.958, 0.893], "by_temperature_w_per_m_k": {"100 K": 0.5, "150 K": 0.677, "200 K": 0.79, "250 K": 0.864, "300 K": 0.912, "400 K": 0.969, "500 K": 0.999, "600 K": 1.02}}, "dielectric_response": {"method": "Perturbation theory in r²SCAN+rVV10 by our DFT code, on a shifted 2×2×2 mesh, with the ions' part from the harmonic modes at Γ. One soft mode can dominate that part in a cell.", "known_error": "These weren't themselves checked against measurements. In 356 oxide cells both constants were a median 2% above those of a method in VASP, whose static constant erred by about 25% against measured oxides. That one was 1.6 to 1.8 times too high for five of nine films with much La or Zr, and only 0.4 to 0.6 of the four highest measured constants, those of Nb₂O₅, SrTa₂O₆, LaLuO₃ and a bismuth borate.", "electronic_dielectric_constant": 3.87, "static_dielectric_constant": 15.7, "mean_born_charges_e": {"O": -2.42, "Y": 3.63}}, "notes_on_the_results": {"remarks": ["3 of the 6 melts showed Bragg peaks at first, and ended amorphous only when cooled again, faster.", "1 of the 6 melts ended with crystallites or stacked layers, and is left out."]}, "run_times": ["r²SCAN+rVV10 relaxation, perturbation theory with a field and Allen–Feldman sums in our DFT code (100 atoms): 681 s on 16 vCPUs (AMD EPYC)."]}